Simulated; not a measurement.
{"series": "Loss of CF3 from Bi(CF3)Z2 as a radical, in the gas", "what_changes": "the ligand Z, which stays", "about": "These values are gathered from the members' own records, and the series may have further members that aren't given here. A pair of members is compared in the methods that have both. The methods disagree on it if two put it in opposite orders, each by more than any stated margin, and it's otherwise too close to tell if one is within that margin. Signs are counted likewise. A percentage is null where the mean size is within the margin. Agreement between methods doesn't show that they're right.", "quantities": [{"quantity": "the reaction's enthalpy at 298 K, in kJ/mol", "methods_and_checks": ["Single points, in Gaussian bases, on PBE0-D3(BJ) structures, with shared vibrational and spin–orbit terms. CCSD(T) is in a triple-zeta basis, with MP2's correction to quadruple zeta. A member may never have been made. The check that follows covers only the members that are marked as within it. On 36 measured main-group bond enthalpies (nearly all to H, halogens or alkyls, and none of them to Ga or In), ωB97M-V is off by a mean of 10 kJ/mol (3.1%), and passes the marks that were set beforehand."], "members": [{"member": "BiH2(CF3) (Z = H)", "ωB97M-V": 206.5, "PBE0-D3(BJ)": 193.7, "r²SCAN-D4": 187.5, "ωB97M(2)": 206.1, "CCSD(T)": 204.2}, {"member": "BiMe2(CF3) (Z = Me)", "ωB97M-V": 227.5, "PBE0-D3(BJ)": 211.9, "r²SCAN-D4": 207.0, "ωB97M(2)": 227.5, "CCSD(T)": 225.0}, {"member": "Bi(CF3)3 (Z = CF3, trifluoromethyl)", "ωB97M-V": 198.8, "PBE0-D3(BJ)": 185.8, "r²SCAN-D4": 183.3, "ωB97M(2)": 199.4, "CCSD(T)": 196.9}, {"member": "Bi(CF3)Cl2 (Z = Cl)", "ωB97M-V": 186.2, "PBE0-D3(BJ)": 174.4, "r²SCAN-D4": 171.5, "ωB97M(2)": 187.7, "CCSD(T)": 186.6}], "agreement": {"margin": 4.0, "all methods": {"on_each_member's_sign": {"agree": 4, "disagree": 0}, "on_each_pair's_order": {"agree": 6, "disagree": 0}}, "PBE0-D3(BJ) against ωB97M-V": {"on_each_member's_sign": {"agree": 4, "disagree": 0}, "on_each_pair's_order": {"agree": 6, "disagree": 0}, "mean_difference": -13.3, "mean_absolute_difference_as_percent_of_the_mean_size": 6.5, "mean_absolute_difference_in_changes_between_members_as_percent_of_their_mean_size": 8.8}, "r²SCAN-D4 against ωB97M-V": {"on_each_member's_sign": {"agree": 4, "disagree": 0}, "on_each_pair's_order": {"agree": 6, "disagree": 0}, "mean_difference": -17.4, "mean_absolute_difference_as_percent_of_the_mean_size": 8.5, "mean_absolute_difference_in_changes_between_members_as_percent_of_their_mean_size": 15.9}, "ωB97M(2) against ωB97M-V": {"on_each_member's_sign": {"agree": 4, "disagree": 0}, "on_each_pair's_order": {"agree": 6, "disagree": 0}, "mean_difference": 0.425, "mean_absolute_difference_as_percent_of_the_mean_size": 0.3, "mean_absolute_difference_in_changes_between_members_as_percent_of_their_mean_size": 4.8}, "CCSD(T) against ωB97M-V": {"on_each_member's_sign": {"agree": 4, "disagree": 0}, "on_each_pair's_order": {"agree": 6, "disagree": 0}, "mean_difference": -1.58, "mean_absolute_difference_as_percent_of_the_mean_size": 0.9, "mean_absolute_difference_in_changes_between_members_as_percent_of_their_mean_size": 6.9}}}, {"quantity": "the length of the bond that breaks, in Å", "methods_and_checks": ["Relaxed in PBE0-D3(BJ), in the DFT code. On 33 measured gas-phase bond lengths, PBE0-D3(BJ) is off by a mean of 0.009 Å (0.5%), and passes the marks that were set beforehand."], "members": [{"member": "BiH2(CF3) (Z = H)", "PBE0-D3(BJ)": 2.31}, {"member": "BiMe2(CF3) (Z = Me)", "PBE0-D3(BJ)": 2.311}, {"member": "Bi(CF3)3 (Z = CF3, trifluoromethyl)", "PBE0-D3(BJ)": 2.316}, {"member": "Bi(CF3)Cl2 (Z = Cl)", "PBE0-D3(BJ)": 2.325}]}]}